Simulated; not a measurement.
{"formula": "K2Zn2Si8O19", "space_group": "C2", "property": "band gap under pressure", "method": {"name": "r²SCAN, from cells of slightly less and more volume with the shape and atoms relaxed, at 0 K", "program": "dft", "known_error": "In our tests of r²SCAN on nine mostly stiff crystals without moments, the gap's dE/d ln V was on average 1.0 eV from the measured one and its dE/dP 7 meV per GPa, though a soft crystal's error per GPa can be many times that."}, "notes": ["The remaining notes are on the crystal's structure and ground state.", "The gap in r²SCAN is typically 20 to 30% too narrow, by our tests."], "values": {"gap_slope_with_pressure_meV_per_GPa": 50.0, "gap_slope_with_log_volume_eV": -2.28, "least_direct_gap_slope_with_log_volume_eV": -3.09, "hydrostatic_bulk_modulus_GPa": 45.6}, "structure": {"cell": {"a": 13.776, "b": 5.075, "c": 12.457, "beta": 107.15}, "sites": [["K", "4c", 0.123, 0, 0.1475], ["Zn", "4c", 0.1997, 0.037, 0.9115], ["Si", "4c", 0.0029, 0.6689, 0.6667], ["Si", "4c", 0.073, 0.5286, 0.9246], ["Si", "4c", 0.1255, 0.18, 0.4263], ["Si", "4c", 0.2051, 0.9453, 0.6601], ["O", "2a", 0, 0.6294, 0], ["O", "4c", 0.0138, 0.6412, 0.7988], ["O", "4c", 0.0345, 0.3933, 0.3963], ["O", "4c", 0.0822, 0.8937, 0.3789], ["O", "4c", 0.0824, 0.2159, 0.9288], ["O", "4c", 0.1075, 0.7524, 0.6447], ["O", "4c", 0.1771, 0.1647, 0.5601], ["O", "4c", 0.1821, 0.6781, 0.9661], ["O", "4c", 0.2061, 0.2558, 0.3603], ["O", "4c", 0.244, 0.072, 0.7816]], "relaxed_in": "r²SCAN", "starting_structure": "a calculated one from the Materials Project"}, "ground_state": {"method": "r²SCAN", "program": "dft", "energy_above_hull_meV_per_atom": 0, "band_gap_eV": 4.92, "magnetic_order": "none"}, "notes_on_the_results": {"notes": ["With 2% less and more volume (steps of 0.02 in ln V), and the shape and atoms relaxed, the pressure changes by +0.92 and −0.90 GPa, which is a bulk modulus of 45.6 GPa. Each 1% of volume changes a by 0.46%, b by 0.48% and c by 0.06%, and the angles too.", "The r²SCAN gap changes by +46 meV when squeezed and by −45 meV when stretched, so dE/d ln V is −2.28 eV and dE/dP is 50.0 meV per GPa.", "The least direct gap changes by +63 meV when squeezed and by −60 meV when stretched, so its dE/d ln V is −3.09 eV and its dE/dP is 67.8 meV per GPa."]}, "run_times": {"this_property": ["r²SCAN relaxation in a fixed cell, 7 runs (31 atoms, 120 k-points): from 44 s (4 steps) to 74 s (7 steps) on 16 vCPUs (AMD EPYC), summing to 7.2 min.", "r²SCAN single point with band energies, 3 runs (31 atoms, 30 k-points, bands at 28 k-points): 18 s each on 16 vCPUs (AMD EPYC), summing to 54 s.", "Together these used 2.2 vCPU-hours."]}}